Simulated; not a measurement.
{"property": "hyperfine couplings of a paramagnetic defect, as ESR and ENDOR would see them", "host": "3C-SiC", "formula": "SiC", "defect": "an interstitial N", "symbol": "N_i", "charge": 0, "spin_S": "1/2", "method": "Every coupling is calculated by DFT, and not measured, in the plane-wave PAW program VASP 6.6.1 (a patched build), with the tensors as in Szász, Hornos, Marsman and Gali (Phys. Rev. B 88, 075202). Each is under its method's name: the screened hybrid HSE06; DD-PBE0, an unscreened hybrid with a share of 1/ε∞ = 0.153 of exact exchange (with ε∞ from r²SCAN in our DFT code); the meta-GGA r²SCAN; or the GGA PBEsol. With less exact exchange a trapped carrier tends to spread further. The cell has 216 sites, on r²SCAN's lattice from our DFT code, with the Γ point alone, a cutoff of 400 eV and the PAW files C, N and Si_GW. The starting structure and the spin came from an earlier search over sites, shapes and spins, in r²SCAN and HSE06 in our DFT code. HSE06 relaxed it at that spin, aiming at forces under 0.05 eV/Å. Each method was then made self-consistent at that one structure and spin, from HSE06's orbitals. The contact term includes VASP's perturbative term for the core's polarisation at C and N, which VASP finds with a GGA's potential in every method. It leaves out the frozen core's polarisation at Si. The calculation is scalar-relativistic, with no spin–orbit coupling, and so has no g shift and no orbital term. It has no vibrations either. Nuclear spins, moments and abundances are from EasySpin's table, after Stone (IAEA INDC(NDS)-0658 and 0650).", "lab_check": "For nuclei other than transition-metal guests' own, the method passed its check against 73 measured couplings of 45 centres: HSE06's median error in a coupling's size was 7%, with 65 within 30%. DD-PBE0's was 7%, r²SCAN's 10% and PBEsol's 19%. HSE06's median error in 16 measured quadrupole couplings' sizes was 8%, and 58 of 71 centres had the point group of their source's model. Signs weren't checked, and many of the measured values were read from abstracts or from others' tables. Another 8 measured centres have no finished calculation.", "known_error": "In tests in HSE06 on a few centres, the largest coupling of the atom with the most spin changed by up to 7% in a cell twice as large (5 centres, in SiC, AlN, Si₃N₄ and HfO₂), by up to 3% with a higher cutoff and finer grids (9 centres), and by under 1% when relaxed further (10). In the first two of those tests, weaker couplings changed by up to 11% and 6%. All of those were at the Γ point. For five more centres in smaller cells of InGaZnO₄, In₂O₃ and ZnO, three of them at a mean-value point, the higher cutoff and finer grids changed none by over 4%. In narrower gaps the spin reaches further, and the errors are larger: for Se⁺ in Si, in PBEsol, 512 sites on a mesh changed the nearest Si's coupling by about 20%, and a weaker one by over a factor of two. Each PAW file was tested on a few small radicals or free ions, against all-electron X2C in PySCF in the same functional, with the coupling's operator by our own code. Each isotope below has VASP's error in a for the worst test with s-like spin, and for the worst with pure p or d spin, whose a comes from polarisation alone, where there was such a test. Those errors are percentages of the all-electron HSE06 value, and a positive one lies on the side away from zero. With p or d spin, much of r²SCAN's and PBEsol's difference from HSE06 in a is this error in the core's treatment, so b and the atoms' spins compare the functionals more fairly. The field gradients weren't tested in that way. Quadrupole couplings of B, Zn, Ga, Ge and In may be somewhat off. Searching 47 defects again, with three times the random moves, found a state that was over 0.1 eV lower at 5 of their 154 stable charges (3%), all in oxides.", "definitions": "Couplings are for H = S·A·I, with the state's whole spin S, and include the sign of the isotope's magnetic moment. The isotropic part a is the contact term. The axial part b is half of the dipolar principal value of largest size, so an axial tensor has a + 2b along its axis and a − b across it. At g = 2, 28.0 MHz splits a line by 1 mT. Vzz is the electric field gradient's principal value of largest size, and η is |Vxx − Vyy|/|Vzz|. In the methods other than HSE06, b and Vzz are from the principal values whose axes lie nearest to HSE06's. An atom's spin is the net spin, in electrons, of all the space that is nearer to it than to any other atom, so a vacancy's is shared among its neighbours. The parts by angular momentum are those within its PAW sphere, which misses much of a diffuse orbital and can take in some of a neighbour's. Places are in Å from the defect's middle. They and the axes are in the Cartesian frame of the primitive cell below. A small v is a vacancy.", "notes": ["No mesh was run in this host to show the one k-point's error. In most centres in 4H-SiC a mesh moves some shell's coupling by over a tenth in PBEsol, so some here are probably as rough."], "structure_in_HSE06": {"in_words": "One N lies 0.76 Å from a 4-fold site of C, with 1 C at 1.38 Å and 2 Si at 1.70 Å. Of the host's other atoms, these have drawn apart: Si–C from 1.89 to 2.52 Å and C–Si from 1.89 to 2.51 Å.", "atoms_as_element_x_y_z_spin": ["N 0.00 0.00 0.00 0.07", "C 0.01 -1.38 -0.01 0.68", "Si -1.14 0.55 1.13 0.02", "Si 1.14 0.55 -1.14 0.02"]}, "spin_on_all_atoms_by_element": {"HSE06": {"C": 0.83, "N": 0.07, "Si": 0.1}, "DD-PBE0": {"C": 0.82, "N": 0.07, "Si": 0.11}, "r²SCAN": {"C": 0.83, "N": 0.07, "Si": 0.1}, "PBEsol": {"C": 0.79, "N": 0.07, "Si": 0.14}}, "isotopes": {"¹⁴N": {"I": "1", "γ/2π_MHz/T": 3.078, "Q_barn": 0.02044, "natural_abundance_percent": 99.632, "tests_on_radicals": {"with s-like spin": {"all_electron_a_in_HSE06_MHz": 127, "VASP's_error_percent": {"HSE06": 2, "r²SCAN": 13, "PBEsol": 5}}, "with pure p spin": {"all_electron_a_in_HSE06_MHz": 26.2, "VASP's_error_percent": {"HSE06": 6, "r²SCAN": 67, "PBEsol": 22}}, "VASP's_error_in_b_in_HSE06_percent": 3}}, "¹³C": {"I": "1/2", "γ/2π_MHz/T": 10.708, "natural_abundance_percent": 1.07, "tests_on_radicals": {"with s-like spin": {"all_electron_a_in_HSE06_MHz": 288, "VASP's_error_percent": {"HSE06": 1, "r²SCAN": 9, "PBEsol": 5}}, "with pure p spin": {"all_electron_a_in_HSE06_MHz": 83.2, "VASP's_error_percent": {"HSE06": 5, "r²SCAN": 40, "PBEsol": 19}}, "VASP's_error_in_b_in_HSE06_percent": 3}}, "²⁹Si": {"I": "1/2", "γ/2π_MHz/T": -8.465, "natural_abundance_percent": 4.6832, "tests_on_radicals": {"with s-like spin": {"all_electron_a_in_HSE06_MHz": -416, "VASP's_error_percent": {"HSE06": 1, "r²SCAN": -5, "PBEsol": 2}}, "with pure p spin": {"all_electron_a_in_HSE06_MHz": -145, "VASP's_error_percent": {"HSE06": 3, "r²SCAN": -15, "PBEsol": 8}}, "VASP's_error_in_b_in_HSE06_percent": -1}}}, "about_the_shells": "No symmetry was imposed on the runs. The approximate point group has those of the crystal's operations that keep the nearby atoms within 0.07 Å (0.2 Å in a flexible network, if its bonds match), and the main spins and their couplings within 15%, in HSE06 or on a mesh if one was run. Spins and tensors are averaged over it, since the supercell and its k-point often have less symmetry than the defect. Where they split like nuclei by more than that, the group found is too low. A shell is the nuclei of one element that lie about as far from the defect's middle and whose principal values match within about 5% of the largest, by symmetry or by chance. Its values are their mean, and its place, neighbours and axis are those of one of them. Only the defect's own atoms, those with the most spin and the most strongly coupled are given, and none that lies nearly as close to the defect's image in the next cell. The values are for one frozen structure, whose spin can be gathered on fewer atoms than ESR finds. A real centre that hops or tunnels between like distortions shows their average, and one on another of the host's sites may differ.", "approximate_point_group": "C2v", "shells": [{"nucleus": "¹⁴N", "count": 1, "role": "the defect's own", "place_Å": "0.00 0.00 0.00", "from_the_nearest_atom_with_the_most_spin_Å": 1.38, "neighbours": "1 C at 1.38 Å and 2 Si at 1.70 Å", "spin_on_each_atom": {"HSE06": 0.068, "DD-PBE0": 0.069, "r²SCAN": 0.068, "PBEsol": 0.073}, "spin_in_its_sphere_in_HSE06": {"p": 0.039}, "isotropic_a_MHz": {"DD-PBE0": -2.48, "r²SCAN": 2.35}, "core's_part_of_a_in_HSE06_MHz": -3.43, "axial_b_MHz": {"HSE06": 4.33, "DD-PBE0": 4.32, "r²SCAN": 4.19, "PBEsol": 4.26}, "principal_values_in_HSE06_MHz": [-6.91, -6.56, 6.25], "axis_of_b_in_HSE06": "0.71 0.00 -0.71", "quadrupole_coupling_eQVzz/h_MHz": {"HSE06": -4.32, "DD-PBE0": -4.28, "r²SCAN": -4.31, "PBEsol": -4.02}, "η_in_HSE06": 0.31}, {"nucleus": "¹³C", "count": 1, "role": "the one with the most spin in HSE06", "place_Å": "0.01 -1.38 -0.01", "neighbours": "1 N at 1.38 Å and 2 Si at 1.79 Å", "spin_on_each_atom": {"HSE06": 0.677, "DD-PBE0": 0.661, "r²SCAN": 0.677, "PBEsol": 0.61}, "spin_in_its_sphere_in_HSE06": {"s": 0.022, "p": 0.361}, "isotropic_a_MHz": {"DD-PBE0": 60.8, "r²SCAN": 119}, "core's_part_of_a_in_HSE06_MHz": -77.0, "axial_b_MHz": {"HSE06": 66.4, "DD-PBE0": 65.4, "r²SCAN": 68.9, "PBEsol": 59.8}, "principal_values_in_HSE06_MHz": [201, 3.3, 1.0], "axis_of_b_in_HSE06": "0.71 0.00 -0.71"}, {"nucleus": "²⁹Si", "count": 2, "place_Å": "-1.14 0.55 1.13", "from_the_nearest_atom_with_the_most_spin_Å": 2.52, "neighbours": "1 N at 1.70 Å and 3 C at 1.85 to 1.90 Å", "spin_on_each_atom": {"HSE06": 0.021, "DD-PBE0": 0.021, "r²SCAN": 0.02, "PBEsol": 0.023}, "spin_in_its_sphere_in_HSE06": {"s": 0.008, "p": 0.009, "d": 0.006}, "isotropic_a_MHz": {"DD-PBE0": -77.1, "r²SCAN": -79.6}, "axial_b_MHz": {"HSE06": -4.55, "DD-PBE0": -4.58, "r²SCAN": -4.51, "PBEsol": -4.55}, "principal_values_in_HSE06_MHz": [-84.9, -71.4, -71.1], "axis_of_b_in_HSE06": "0.63 -0.46 -0.63"}, {"nucleus": "²⁹Si", "count": 2, "place_Å": "1.17 -2.06 1.16", "from_the_nearest_atom_with_the_most_spin_Å": 1.79, "neighbours": "4 C at 1.79 to 1.90 Å", "spin_on_each_atom": {"HSE06": 0.01, "DD-PBE0": 0.011, "r²SCAN": 0.006, "PBEsol": 0.014}, "spin_in_its_sphere_in_HSE06": {"s": -0.004, "p": -0.011, "d": 0.014}, "isotropic_a_MHz": {"DD-PBE0": 34.1, "r²SCAN": 39.3}, "axial_b_MHz": {"HSE06": 1.05, "DD-PBE0": 0.91, "r²SCAN": 1.21, "PBEsol": 0.7}, "principal_values_in_HSE06_MHz": [39.4, 36.5, 36.0], "axis_of_b_in_HSE06": "0.63 -0.46 0.63"}, {"nucleus": "¹³C", "count": 4, "place_Å": "0.00 -3.04 2.24", "from_the_nearest_atom_with_the_most_spin_Å": 2.79, "neighbours": "4 Si at 1.85 to 1.89 Å", "spin_on_each_atom": {"HSE06": 0.024, "DD-PBE0": 0.025, "r²SCAN": 0.025, "PBEsol": 0.027}, "spin_in_its_sphere_in_HSE06": {"s": 0.003, "p": 0.012}, "isotropic_a_MHz": {"DD-PBE0": 15.8, "r²SCAN": 17.6}, "core's_part_of_a_in_HSE06_MHz": -2.16, "axial_b_MHz": {"HSE06": 2.65, "DD-PBE0": 2.71, "r²SCAN": 2.78, "PBEsol": 2.85}, "principal_values_in_HSE06_MHz": [21.4, 13.6, 13.4], "axis_of_b_in_HSE06": "-0.23 -0.69 0.69"}, {"nucleus": "²⁹Si", "count": 4, "place_Å": "3.31 -4.08 1.09", "from_the_nearest_atom_with_the_most_spin_Å": 4.41, "neighbours": "4 C at 1.85 to 1.89 Å", "spin_on_each_atom": {"HSE06": 0.006, "DD-PBE0": 0.006, "r²SCAN": 0.006, "PBEsol": 0.007}, "spin_in_its_sphere_in_HSE06": {"s": 0.001, "p": 0.003}, "isotropic_a_MHz": {"DD-PBE0": -8.38, "r²SCAN": -9.18}, "axial_b_MHz": {"HSE06": -1.09, "DD-PBE0": -1.13, "r²SCAN": -1.19, "PBEsol": -1.23}, "principal_values_in_HSE06_MHz": [-10.2, -6.98, -6.9], "axis_of_b_in_HSE06": "0.56 -0.48 0.68"}, {"nucleus": "¹³C", "count": 2, "place_Å": "-2.13 -0.74 2.12", "from_the_nearest_atom_with_the_most_spin_Å": 3.08, "neighbours": "4 Si at 1.90 to 1.92 Å", "spin_on_each_atom": {"HSE06": 0.008, "DD-PBE0": 0.009, "r²SCAN": 0.009, "PBEsol": 0.01}, "spin_in_its_sphere_in_HSE06": {"s": 0.001, "p": 0.003}, "isotropic_a_MHz": {"DD-PBE0": 5.42, "r²SCAN": 6.29}, "core's_part_of_a_in_HSE06_MHz": -0.41, "axial_b_MHz": {"HSE06": 1.04, "DD-PBE0": 1.04, "r²SCAN": 1.13, "PBEsol": 1.05}, "principal_values_in_HSE06_MHz": [7.31, 4.29, 4.1], "axis_of_b_in_HSE06": "-0.71 -0.01 0.71"}, {"nucleus": "²⁹Si", "count": 2, "place_Å": "1.10 -4.07 -1.11", "from_the_nearest_atom_with_the_most_spin_Å": 3.1, "neighbours": "4 C at 1.88 to 1.89 Å", "spin_on_each_atom": {"HSE06": 0.001, "DD-PBE0": 0.001, "r²SCAN": 0.001, "PBEsol": 0.001}, "spin_in_its_sphere_in_HSE06": {"s": 0.001}, "isotropic_a_MHz": {"DD-PBE0": -5.79, "r²SCAN": -5.39}, "axial_b_MHz": {"HSE06": -0.57, "DD-PBE0": -0.56, "r²SCAN": -0.58, "PBEsol": -0.54}, "principal_values_in_HSE06_MHz": [-6.5, -4.89, -4.7], "axis_of_b_in_HSE06": "-0.30 0.90 0.30"}], "agreement_between_methods": {"about": "Each is against HSE06. The overlap is 1 − Σ|s − s′|/Σ(|s| + |s′|) over all atoms, and is 1 where their spins are the same. The counts and the mean are over the shells above that have a principal value of 5 MHz or more in HSE06, and the mean is of the changes' sizes, in the principal value whose axis lies nearest to that of HSE06's largest.", "DD-PBE0": {"overlap_of_the_atoms'_spins": 0.98, "shells_with_the_same_sign_of_a": "8 of 8", "same_strongest_shell": true, "mean_change_in_the_largest_principal_value_percent": 4}, "r²SCAN": {"overlap_of_the_atoms'_spins": 0.99, "shells_with_the_same_sign_of_a": "7 of 8", "same_strongest_shell": true, "mean_change_in_the_largest_principal_value_percent": 18}, "PBEsol": {"overlap_of_the_atoms'_spins": 0.93, "shells_with_the_same_sign_of_a": "8 of 8", "same_strongest_shell": true, "mean_change_in_the_largest_principal_value_percent": 13}}, "host_crystal": {"space_group": "F-43m", "primitive_cell_Å": ["2.1783 -2.1783 0.0000", "-2.1783 0.0000 -2.1783", "2.1783 2.1783 0.0000"], "supercell_matrix": [[-3, 0, 3], [-3, 0, -3], [-3, -6, -3]], "nearest_image_Å": 13.1}, "run_times": ["a rough start in PBEsol or PBEsol+U, an HSE06 relaxation, and the couplings in HSE06 and then in the three other methods, in VASP (217 atoms): 5,157 s on 16 vCPUs (AMD EPYC)."]}